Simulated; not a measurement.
{"formula": "HfMnP", "space_group": "Pnma", "property": "Bader charges", "method": {"name": "r²SCAN, with Bader's analysis of the density", "program": "our DFT code", "known_error": "In our tests on over 100 crystals, our DFT code's and VASP's mean charges of an element differed by 0.01 e in the median, and by about 0.3 e at most, in perchlorates, where our DFT code's match a calculation with all the electrons."}, "notes": ["A Bader charge is not an oxidation state: in a salt it's usually smaller, and in an alloy it also counts how the atoms share the space.", "Our own script averages the atoms' charges, and gives any maximum of the density on a bond between two like atoms of a non-metal or metalloid to those atoms.", "Electrons between the atoms, as in an electride, count as an atom's unless the density has a maximum there.", "The values leave out spin–orbit coupling.", "The remaining notes are on the crystal's structure and ground state.", "r²SCAN can give a metal moments that are too large, or that the real one lacks, and can choose the wrong order."], "caution": "The crystal's structure or ground state is in some doubt; see the notes after the results.", "values": {"mean_charges_e": {"Hf": 1.52, "Mn": 0.19, "P": -1.71}, "mean_basin_volumes_Å3": {"Hf": 13.2, "Mn": 11.9, "P": 17.9}}, "structure": {"cell": {"a": 6.377, "b": 3.584, "c": 7.513}, "sites": [["Hf", "4c", 0.0349, 0.25, 0.1748], ["Mn", "4c", 0.135, 0.25, 0.56], ["P", "4c", 0.2633, 0.25, 0.8703]], "relaxed_in": "r²SCAN", "starting_structure": "a calculated one from the Materials Project"}, "ground_state": {"method": "r²SCAN", "program": "our DFT code", "energy_above_hull_meV_per_atom": 0, "magnetic_order": "ferromagnetic"}, "notes_on_the_results": {"notes": ["The remaining notes are on the crystal's structure and ground state.", "Learned potentials relaxed some other structures of this formula and put them higher, and DFT didn't calculate them, so one may still be lower."]}, "run_times": {"this_property": ["Our DFT code, r²SCAN single point with Bader charges (12 atoms, 540 k-points, spin-polarised): 63 s on 16 vCPUs (AMD EPYC)."]}}